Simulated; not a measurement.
{"formula": "Na2LiCuBr5", "space_group": "Cmc2_1", "property": "Bader charges", "method": {"name": "r²SCAN+U+rVV10 (U = 3 eV on Cu), with Bader's analysis of the density", "program": "our DFT code", "known_error": "In our tests on over 100 crystals, our DFT code's and VASP's mean charges of an element differed by 0.01 e in the median, and by about 0.3 e at most, in perchlorates, where our DFT code's match a calculation with all the electrons."}, "notes": ["Sites are numbered by element in the order of the structure's list, and are given only where an element's atoms differ by 0.05 e or more.", "A Bader charge is not an oxidation state: in a salt it's usually smaller, and in an alloy it also counts how the atoms share the space.", "Our own script averages the atoms' charges, and gives any maximum of the density on a bond between two like atoms of a non-metal or metalloid to those atoms.", "The remaining notes are on the crystal's structure and ground state.", "In our tests on five chlorides and bromides, the gap in r²SCAN with a U was up to 1.5 eV too narrow.", "r²SCAN+U+rVV10 can choose the wrong magnetic order, or give one to a crystal that really has none."], "caution": "The crystal's structure or ground state is in some doubt; see the notes after the results.", "values": {"mean_charges_e": {"Na": 0.89, "Li": 0.91, "Cu": 0.76, "Br": -0.69}, "charges_of_unlike_sites_e": {"Br1": -0.56, "Br2": -0.68, "Br3": -0.71, "Br4": -0.87, "Br5": -0.62}, "mean_basin_volumes_Å3": {"Na": 10.0, "Li": 4.0, "Cu": 12.8, "Br": 36.3}}, "structure": {"cell": {"a": 3.987, "b": 19.348, "c": 11.326}, "sites": [["Na", "4a", 0, 0.0974, 0], ["Na", "4a", 0, 0.1137, 0.3611], ["Li", "4a", 0, 0.2284, 0.6825], ["Cu", "4a", 0, 0.4053, 0.1586], ["Br", "4a", 0, 0.0338, 0.7388], ["Br", "4a", 0, 0.3218, 0.3275], ["Br", "4a", 0, 0.3023, 0.0259], ["Br", "4a", 0, 0.3555, 0.6803], ["Br", "4a", 0, 0.5215, 0.4829]], "relaxed_in": "r²SCAN+U+rVV10 (U = 3 eV on Cu)", "starting_structure": "a calculated one from the Alexandria database"}, "ground_state": {"method": "r²SCAN+U+rVV10", "program": "our DFT code", "energy_above_hull_meV_per_atom": 51, "magnetic_order": "antiferromagnetic"}, "notes_on_the_results": {"notes": ["The remaining notes are on the crystal's structure and ground state.", "The crystal's relaxation moved far from the starting structure."]}, "run_times": {"this_property": ["Our DFT code, r²SCAN+U+rVV10 single point with Bader charges (18 atoms, 120 k-points, spin-polarised): 2.7 min on 16 vCPUs (Intel Xeon)."]}}